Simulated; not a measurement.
{"formula": "Na3LiTi2O6", "space_group": "C2/m", "property": "spin–orbit splittings at the band edges", "method": {"name": "r²SCAN with spin–orbit coupling", "program": "dft", "known_error": "In our tests on 11 semiconductors with no atom heavier than tellurium, r²SCAN's split-off energies were typically 5% under the measured ones (in Carrier and Wei, arXiv:cond-mat/0403409), while its gaps are usually too narrow, and its spin splittings have had only one test against measurement (Sakano et al., arXiv:1205.3005)."}, "notes": ["The bands, and so the gap, were made self-consistent with spin–orbit coupling, with no atom moved.", "The crystal has an inversion, which with time reversal keeps every level twofold, so no band's spins are split.", "Coordinates of k are in the reciprocal axes of the conventional cell.", "The remaining notes are on the crystal's structure and ground state.", "In a wide-gap oxide of Ti, V, Nb, Ta, Mo or W, the gap in r²SCAN is typically 0 to 15% below the measured edge of absorption, by our tests."], "values": {"r²SCAN_gap_without_the_coupling_eV": 3.63, "r²SCAN_gap_with_the_coupling_eV": 3.62, "valence_top_at": "Γ", "conduction_bottom_at": "zone-boundary point k = (0, 1, 0)", "valence_spin_splitting_meV": 0, "valence_spin_splitting_coefficient_α_eV_Å": 0, "conduction_spin_splitting_meV": 0, "conduction_spin_splitting_coefficient_α_eV_Å": 0}, "structure": {"cell": {"a": 5.19, "b": 8.983, "c": 5.597, "beta": 108.09}, "sites": [["Na", "2a", 0, 0, 0], ["Na", "4g", 0, 0.342, 0], ["Li", "2d", 0, 0.5, 0.5], ["Ti", "4h", 0, 0.1676, 0.5], ["O", "4i", 0.2072, 0, 0.7014], ["O", "8j", 0.2481, 0.3193, 0.702]], "relaxed_in": "r²SCAN", "starting_structure": "a calculated one from the Alexandria database"}, "ground_state": {"method": "r²SCAN", "program": "dft", "energy_above_hull_meV_per_atom": 0, "magnetic_order": "none"}, "notes_on_the_results": {"notes": ["Without the coupling, neither edge is a threefold level that lies clear of the other bands, so no split-off energy is given."]}, "run_times": {"this_property": ["r²SCAN+SOC single point with band energies (12 atoms, 84 k-points, with a search for the band edges over many further k-points): 6 s on 16 vCPUs (AMD EPYC)."]}}